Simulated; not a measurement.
{"reaction": "SnH3(OEt) → SnH3 + OEt", "what": "Loss of OEt from ethoxotrihydridotin as a radical, in the gas", "ligands": {"OEt": "ethoxo"}, "about": "Each species is calculated as one uncharged molecule in vacuum, in its lowest form found, whatever its form in a real solid, liquid or vapour. Molecules are chosen to fill series, and some have never been made.", "series": ["Loss of OEt from MH3(OEt) as a radical, in the gas", "Loss of X from SnH3X as a radical, in the gas", "Loss of OEt from Sn(OEt)Z3 as a radical, in the gas"], "method": {"program": "The DFT code, in Gaussian basis sets, with all electrons and scalar relativity (X2C).", "structures": "Shapes, conformers and spins were searched with the learned potential OrbMol-v2. The lowest few of each spin were then relaxed in PBE0-D3(BJ), which also gave the harmonic vibrations. That used x2c-TZVPPall on C and H, and the energies' basis on other atoms.", "energies": "Single points on those structures, each with a search for lower electronic states, in x2c-TZVPPall (quadruple zeta from K on) with added diffuse functions, and with no counterpoise correction. Open shells are unrestricted, and so is a singlet where that lowers it. Each species has the spin that is lowest in ωB97M-V, which is the main method. ωB97M(2) is a double hybrid.", "CCSD(T)": "On restricted Hartree–Fock orbitals, in x2c-TZVPPall, plus MP2's change on going to x2c-QZVPPall with added diffuse functions. Hf to Hg instead have cc-pwCVTZ-PP and cc-pwCVQZ-PP, with core potentials. The valence is correlated, with any shells just under it, and the rest is frozen. It isn't extrapolated to a complete basis.", "thermal_terms": "An ideal gas at 1 bar, of rigid rotors with PBE0-D3(BJ)'s unscaled harmonic vibrations. The entropy of modes under about 100 cm⁻¹ is damped by Grimme's formula. Only one conformer counts, so entropies and free energies of floppy molecules are rough. All the methods share these terms, and the spin–orbit shift.", "charges_and_bond_orders": "Intrinsic charges and spin populations come from the DFT code's own form of intrinsic atomic orbitals, and bond orders are Wiberg–Mayer indices in similar orbitals.", "spin_orbit_coupling": "Its shift is that of self-consistent two-component PBE0, in a triple-zeta basis with spin–orbit core potentials on heavy atoms. A light degenerate radical has its first-order lowering instead, and a free F, Cl or Br atom has its hydride's shift plus that lowering (an atom's from the DFT code's built-in PBE atom)."}, "check_against_measurements": "This reaction counts as unchecked, as the check had too few cases like it. On 36 measured main-group bond enthalpies (nearly all to H, halogens or alkyls, and none of them to Ga or In), ωB97M-V is off by a mean of 10 kJ/mol (3.1%), and passes the marks that were set beforehand.", "check_of_the_search": "Of 139 random reactions that were searched again, with 2.5 times the effort and other random starts, 0 of 263 species and 2 of 32 saddles came out over 4 kJ/mol lower. The largest fall in a barrier was 41 kJ/mol (13%). The reaction enthalpies moved by a mean of 0.1 kJ/mol (0.04%). That leaves out 1 whose repeat hadn't ended.", "products_less_reactants": {"enthalpy_at_298_K_kJ_per_mol": {"ωB97M-V": 315.5, "PBE0-D3(BJ)": 301.0, "r²SCAN-D4": 296.6, "ωB97M(2)": 327.3, "CCSD(T)": 329.0}, "agreement": "The 5 values agree on its sign. They span 32 kJ/mol, or 10% of ωB97M-V's.", "its_parts_kJ_per_mol": {"ωB97M-V electronic energy": 332.6, "spin–orbit shift": -0.4, "PBE0-D3(BJ) zero-point energy": -20.5, "heating to 298 K": 3.9}, "PBE0-D3(BJ)_entropy_at_298_K_J_per_mol_K": 170, "ωB97M-V_Gibbs_energy_at_1_bar_kJ_per_mol": {"298 K": 265, "500 K": 229, "700 K": 194}, "D3(BJ)_dispersion's_part_of_PBE0's_value_kJ_per_mol": 6.7}, "the_broken_bond_in_PBE0-D3(BJ)": {"ligand": "OEt", "distances_Å": {"Sn–O": 1.969}, "bond_order": 0.72, "relaxed_force_constant_N_per_m": 317, "ligand's_intrinsic_charge_e": -0.49, "ligand's_Bader_charge_e": -0.65, "electronic_energy_to_part_the_unrelaxed_fragments_kJ_per_mol": 329, "their_relaxation_afterwards_kJ_per_mol": {"the rest": -2, "the ligand": -10}}, "ceilings_on_the_rate": {"method": "A rough ceiling, as no path was searched: the equilibrium constant, times the rate at which the two products would rejoin if every collision of hard spheres 5 Å across did so, and at most kT/h. A barrier to rejoining, a change of spin or the need to line up makes the real rate lower, perhaps by powers of ten. It's the forward rate alone, in the high-pressure limit, so a small molecule at a reactor's pressure can be far slower, and a surface far faster. The rates aren't checked against measurements, and an error of 10 kJ/mol changes one 8-fold at 300 °C. The methods share their entropies, whose error can be tenfold too, and isn't in the spread.", "200 °C": {"log10_of_the_rate_per_s": {"ωB97M-V": -16.0, "PBE0-D3(BJ)": -14.4, "r²SCAN-D4": -13.9, "ωB97M(2)": -17.3, "CCSD(T)": -17.5}, "spread_across_methods_in_powers_of_ten": 3.6, "in_ωB97M-V": {"set_by": "the products' parting", "ΔH_kJ_per_mol": 315, "log10_of_the_prefactor_of_exp(−ΔH/RT)_per_s": 18.8}}, "300 °C": {"log10_of_the_rate_per_s": {"ωB97M-V": -9.9, "PBE0-D3(BJ)": -8.6, "r²SCAN-D4": -8.2, "ωB97M(2)": -11.0, "CCSD(T)": -11.1}, "spread_across_methods_in_powers_of_ten": 3.0, "in_ωB97M-V": {"set_by": "the products' parting", "ΔH_kJ_per_mol": 315, "log10_of_the_prefactor_of_exp(−ΔH/RT)_per_s": 18.7}}, "400 °C": {"log10_of_the_rate_per_s": {"ωB97M-V": -5.6, "PBE0-D3(BJ)": -4.5, "r²SCAN-D4": -4.2, "ωB97M(2)": -6.5, "CCSD(T)": -6.7}, "spread_across_methods_in_powers_of_ten": 2.5, "in_ωB97M-V": {"set_by": "the products' parting", "ΔH_kJ_per_mol": 314, "log10_of_the_prefactor_of_exp(−ΔH/RT)_per_s": 18.7}}}, "species": [{"species": "SnH3(OEt)", "name": "ethoxotrihydridotin", "formula": "C2H8OSn", "spin": "singlet", "starts_relaxed": {"by the learned potential": 24, "by DFT, until clearly higher": 3}, "in_PBE0-D3(BJ)": {"bonds_to_the_centre": [{"ligand": "H", "count": 2, "distances_Å": {"Sn–H": 1.711}, "bond_order": 0.92, "relaxed_force_constant_N_per_m": 218, "ligand's_intrinsic_charge_e": -0.16}, {"ligand": "H", "count": 1, "distances_Å": {"Sn–H": 1.7}, "bond_order": 0.95, "relaxed_force_constant_N_per_m": 228, "ligand's_intrinsic_charge_e": -0.13}, {"ligand": "OEt", "count": 1, "distances_Å": {"Sn–O": 1.969}, "bond_order": 0.72, "relaxed_force_constant_N_per_m": 317, "ligand's_intrinsic_charge_e": -0.49}], "angles_degrees": {"H–Sn–H": [111, 113], "H–Sn–O": [104, 107]}, "centre's_charge_e": {"intrinsic": 0.95, "Bader": 1.67}, "dipole_moment_D": 1.3, "highest_filled_level_eV": -7.46, "orbital_gap_eV": 6.96, "zero_point_energy_kJ_per_mol": 235.8, "entropy_at_298_K_J_per_mol_K": 349, "strongest_harmonic_infrared_bands_[cm⁻¹,km/mol]": [[638, 95], [685, 166], [1141, 139], [1932, 261], [1979, 127]], "atoms_Å": "Sn 0.000 0.000 0.000; H 0.170 0.808 1.499; H -1.032 -1.357 0.147; H -0.429 1.034 -1.279; C 3.777 -1.938 -0.243; C 2.438 -1.570 0.351; O 1.781 -0.669 -0.509; H 4.307 -2.638 0.406; H 4.393 -1.047 -0.371; H 3.642 -2.404 -1.221; H 2.588 -1.125 1.347; H 1.838 -2.481 0.498"}}, {"species": "SnH3", "name": "tin trihydride", "formula": "H3Sn", "spin": "doublet", "⟨S²⟩_in_ωB97M-V": 0.751, "starts_relaxed": {"by the learned potential": 16, "by DFT, until clearly higher": 3}, "in_PBE0-D3(BJ)": {"bonds_to_the_centre": [{"ligand": "H", "count": 3, "distances_Å": {"Sn–H": 1.716}, "bond_order": 0.96, "relaxed_force_constant_N_per_m": 209, "ligand's_intrinsic_charge_e": -0.13}], "angles_degrees": {"H–Sn–H": [110]}, "centre's_charge_e": {"intrinsic": 0.38, "Bader": 1.01}, "centre's_intrinsic_spin_population": 0.93, "dipole_moment_D": 0.27, "highest_filled_level_eV": -6.13, "orbital_gap_eV": 3.09, "zero_point_energy_kJ_per_mol": 46.1, "entropy_at_298_K_J_per_mol_K": 240, "strongest_harmonic_infrared_bands_[cm⁻¹,km/mol]": [[632, 93], [697, 132], [1870, 29], [1907, 440]], "atoms_Å": "Sn 0.000 0.000 0.000; H 1.246 -0.914 -0.747; H 0.474 1.646 0.113; H -0.314 -0.622 1.568"}}, {"species": "OEt", "name": "ethoxyl radical", "formula": "C2H5O", "smiles": "CC[O]", "spin": "doublet", "⟨S²⟩_in_ωB97M-V": 0.754}], "run_times": ["search over shapes, conformers and spins, with the learned potential OrbMol-v2, 3 runs (4 to 12 atoms): 18 to 45 s each on 4 vCPUs (AMD EPYC).", "PBE0-D3(BJ) relaxations and vibrations, in the DFT code, 3 runs (4 to 12 atoms): 40 to 272 s each on 4 vCPUs (AMD EPYC).", "single points in four functionals, with PBE0's charges and bond orders, in the DFT code, 3 runs (4 to 12 atoms): 15 to 112 s each on 4 vCPUs (AMD EPYC).", "PBE0 single points without and with spin–orbit coupling, in the DFT code, 3 runs (4 to 12 atoms): 5 to 19 s each on 4 vCPUs (AMD EPYC).", "CCSD(T) in a triple-zeta basis, and MP2 in a quadruple-zeta one, in the DFT code (12 atoms): 43 s on 16 vCPUs (AMD EPYC).", "CCSD(T) in a triple-zeta basis, and MP2 in a quadruple-zeta one, in the DFT code (4 atoms): 10 s on 4 vCPUs (AMD EPYC).", "CCSD(T) in a triple-zeta basis, and MP2 in a quadruple-zeta one, in the DFT code (8 atoms): 27 s on 8 vCPUs (AMD EPYC).", "PBE0-D3(BJ) single points of the two unrelaxed fragments, in the DFT code (8 atoms): 12 s on 4 vCPUs (AMD EPYC)."]}